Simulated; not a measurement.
{"formula": "Gd5Y11O24", "space_group": "P1", "property": "relaxed structure and formation energy", "method": {"name": "r²SCAN", "program": "dft", "known_error": "On oxides and halides in our tests, it missed measured formation enthalpies by 0.07 eV per atom and volumes by 1% on average. Its competing phases and elements may have used any of our builds. Put on one zero, their energies agreed within 0.13 meV per atom in nine of ten, but about one magnetic run in fifty ended in another state."}, "notes": ["A learned potential took the relaxation's first steps, and DFT finished it. No distortion of lower symmetry was looked for, except any that an order of spins or orbitals brings, so the crystal may be unstable against one.", "The hull is built from a list of measured and predicted phases of these elements, in the same method. Most of those were relaxed by a learned potential and then loosely by DFT, which in a few left the potential's cell as it was.", "In our tests the cohesive energies of 22 transition metals missed by 0.4 eV per atom on average, and a compound carries its elements' errors in proportion.", "A label such as Gd1 counts that element's sites, in the structure's order.", "The formation energy is relative to ferromagnetic hcp Gd, hcp Y (ferromagnetic in r²SCAN, unlike the real metal; the moments lower that metal by about 40 meV per Y atom) and O₂ molecules.", "Our list of phases has no other structure of this formula, so none was compared.", "The gap in r²SCAN is typically 20 to 30% too narrow, by our tests.", "r²SCAN can choose the wrong magnetic order, or give one to a crystal that really has none."], "caution": "Some of these results are doubtful; see the notes after them.", "values": {"formation_energy_eV_per_atom": -3.824, "energy_above_hull_meV_per_atom": 1, "cohesive_energy_eV_per_atom": 7.16, "band_gap_eV": 4.3, "gap_is_direct": false, "least_direct_gap_eV": 4.36, "density_g_per_cm3": 5.87, "volume_Å3_per_atom": 15.18, "magnetic_order": "ferrimagnetic", "kind_of_order_is_decided_in_this_method": false, "net_moment_μB_per_formula_unit": 7.0, "dimensions_of_bonding": 3, "is_polar": true, "nearest_neighbours_Å": {"Y–O": 2.25, "Gd–O": 2.27}, "neighbours": {"Gd1, Gd2, Gd3, Gd4 and Gd5": "6 O at 2.27 to 2.38 Å", "Y1, Y2, Y3, Y4, Y5, Y6, Y7, Y8, Y9, Y10 and Y11": "6 O at 2.25 to 2.35 Å", "O1, O10, O12 and O14": "4 Y at 2.25 to 2.35 Å", "O2, O3, O4, O6, O11, O19, O20 and O22": "2 Y at 2.25 to 2.33 Å and 2 Gd at 2.27 to 2.38 Å", "O5": "3 Gd (1 at 2.28, 1 at 2.29 and 1 at 2.37 Å) and 1 Y at 2.29 Å", "O7, O8, O9, O13, O15, O16, O17, O18, O21, O23 and O24": "3 Y at 2.25 to 2.34 Å and 1 Gd at 2.28 to 2.38 Å"}, "shortest_distances_of_other_pairs_Å": {"Y–Y": 3.52, "Gd–Y": 3.53, "Gd–Gd": 3.56}, "lowest_mixture_of_other_formulas": [{"formula": "Y2O3", "space_group": "Ia-3", "share_of_atoms": 0.688, "formation_energy_eV_per_atom": -3.871, "structure_is_from": "the Materials Project"}, {"formula": "Gd2O3", "space_group": "Ia-3", "share_of_atoms": 0.312, "formation_energy_eV_per_atom": -3.722, "structure_is_from": "the Materials Project"}], "energy_above_that_mixture_meV_per_atom": 1}, "structure": {"cell": {"a": 9.228, "b": 9.244, "c": 9.245, "alpha": 109.54, "beta": 109.39, "gamma": 109.44}, "sites": [["Gd", "1a", 0, 0, 0], ["Gd", "1a", 0.0315, 0.749, 0.2183], ["Gd", "1a", 0.3143, 0.7803, 0.0315], ["Gd", "1a", 0.7489, 0.2802, 0.9668], ["Gd", "1a", 0.8125, 0.7807, 0.5308], ["Y", "1a", 0.0319, 0.2493, 0.716], ["Y", "1a", 0.065, 0.5633, 0.5007], ["Y", "1a", 0.2503, 0.2829, 0.4686], ["Y", "1a", 0.2818, 0.0312, 0.7486], ["Y", "1a", 0.283, 0.5313, 0.2512], ["Y", "1a", 0.4971, 0.4965, 0.9981], ["Y", "1a", 0.5307, 0.8125, 0.7818], ["Y", "1a", 0.5318, 0.3134, 0.2823], ["Y", "1a", 0.5645, 0.0647, 0.4996], ["Y", "1a", 0.7793, 0.5295, 0.7479], ["Y", "1a", 0.782, 0.032, 0.2505], ["O", "1a", 0.011, 0.3024, 0.4891], ["O", "1a", 0.0134, 0.488, 0.2212], ["O", "1a", 0.0224, 0.0033, 0.2646], ["O", "1a", 0.0449, 0.8022, 0.4822], ["O", "1a", 0.0487, 0.7673, 0.9748], ["O", "1a", 0.055, 0.0452, 0.7913], ["O", "1a", 0.2385, 0.4962, 0.9794], ["O", "1a", 0.2532, 0.2635, 0.2114], ["O", "1a", 0.2717, 0.7927, 0.7793], ["O", "1a", 0.2926, 0.2701, 0.7174], ["O", "1a", 0.3157, 0.8015, 0.2938], ["O", "1a", 0.3243, 0.5628, 0.5211], ["O", "1a", 0.5089, 0.0179, 0.7049], ["O", "1a", 0.5105, 0.2914, 0.5208], ["O", "1a", 0.5167, 0.2577, 0.0189], ["O", "1a", 0.5449, 0.0649, 0.2408], ["O", "1a", 0.5501, 0.5704, 0.2779], ["O", "1a", 0.5549, 0.7594, 0.0105], ["O", "1a", 0.7365, 0.7567, 0.7376], ["O", "1a", 0.7474, 0.5405, 0.9865], ["O", "1a", 0.7709, 0.9916, 0.4775], ["O", "1a", 0.7888, 0.0697, 0.0213], ["O", "1a", 0.8123, 0.5172, 0.5094], ["O", "1a", 0.8236, 0.3031, 0.7574]], "relaxed_in": "r²SCAN", "before_relaxation": {"source": "a guess, made by putting other elements into another crystal's structure, and relaxing or resizing it with learned potentials", "space_group": "P1", "cell": {"a": 9.236, "b": 9.236, "c": 9.236, "alpha": 109.47, "beta": 109.46, "gamma": 109.47}, "sites": [["Gd", "1a", 0, 0, 0], ["Gd", "1a", 0.0326, 0.7489, 0.2178], ["Gd", "1a", 0.3155, 0.7807, 0.0316], ["Gd", "1a", 0.7489, 0.2805, 0.9662], ["Gd", "1a", 0.8142, 0.7812, 0.5312], ["Y", "1a", 0.0327, 0.2497, 0.7157], ["Y", "1a", 0.0659, 0.5636, 0.5004], ["Y", "1a", 0.2508, 0.2832, 0.4684], ["Y", "1a", 0.2825, 0.0317, 0.7484], ["Y", "1a", 0.2839, 0.5317, 0.2513], ["Y", "1a", 0.4976, 0.4969, 0.998], ["Y", "1a", 0.5311, 0.8129, 0.7816], ["Y", "1a", 0.5322, 0.314, 0.2824], ["Y", "1a", 0.5659, 0.0654, 0.4995], ["Y", "1a", 0.7799, 0.53, 0.7476], ["Y", "1a", 0.7827, 0.0325, 0.2505], ["O", "1a", 0.012, 0.3028, 0.4887], ["O", "1a", 0.014, 0.488, 0.2203], ["O", "1a", 0.0227, 0.003, 0.2641], ["O", "1a", 0.046, 0.8024, 0.4817], ["O", "1a", 0.0498, 0.7674, 0.9745], ["O", "1a", 0.0562, 0.0453, 0.7916], ["O", "1a", 0.2394, 0.4963, 0.9792], ["O", "1a", 0.2533, 0.2636, 0.2112], ["O", "1a", 0.2726, 0.793, 0.7794], ["O", "1a", 0.2931, 0.2706, 0.7171], ["O", "1a", 0.3172, 0.8021, 0.2939], ["O", "1a", 0.3251, 0.5633, 0.5213], ["O", "1a", 0.5093, 0.0187, 0.7045], ["O", "1a", 0.5108, 0.2919, 0.5207], ["O", "1a", 0.5174, 0.2585, 0.0193], ["O", "1a", 0.5461, 0.0659, 0.2412], ["O", "1a", 0.551, 0.5712, 0.2786], ["O", "1a", 0.5556, 0.7597, 0.0106], ["O", "1a", 0.7369, 0.7573, 0.7377], ["O", "1a", 0.7475, 0.5408, 0.9858], ["O", "1a", 0.7722, 0.992, 0.4778], ["O", "1a", 0.789, 0.0703, 0.0211], ["O", "1a", 0.8135, 0.5177, 0.5094], ["O", "1a", 0.8247, 0.3037, 0.7571]]}}, "notes_on_the_results": {"notes": ["Through its 6 O, Gd1 shares edges with 2 Gd and 4 Y, and corners with 2 Gd (Gd–O–Gd 124°) and 4 Y. Through its 6 O, Gd2 shares edges with 3 Gd and 3 Y, and corners with 1 Gd (Gd–O–Gd 124°) and 5 Y. Through their 6 O, Gd3 to Gd5 each share edges with 1 Gd and 5 Y, and corners with 1 Gd (Gd–O–Gd 124°) and 5 Y. Through its 6 O, each Y shares edges with 1 to 4 Gd and 2 to 5 Y, and corners with 1 to 3 Gd and 3 to 5 Y (Y–O–Y 123 to 127°).", "The relaxed crystal is itself among the listed phases, one built by analogy with a form of Tm₅Y₁₁O₂₄.", "The magnetic order is undecided, since the lowest states are too close to rank with confidence.", "The gap depends on the order: in r²SCAN and on the same k-points, another state, with opposed spins and no net moment, has a gap that is 0.05 eV wider.", "The band gap runs from the top of the valence bands at a point near k = (−0.2, 0.21, 0.2) in the majority spin to the bottom of the conduction bands at Γ in the other. At their nearest, the two edges' k-points lie 0.24 Å⁻¹ apart. The least direct gap within one spin lies at Γ. Here k is in the reciprocal axes of the conventional cell."]}, "run_times": {"relaxation_and_ground_state": ["The learned potential PET-OMat, first guess at the structure, which DFT may not use (40 atoms): 9 s on 4 vCPUs (AMD EPYC).", "r²SCAN single point, 53 runs (spin-polarised): from 31 s (40 atoms, 3×3×3 k-mesh, light settings) to 3.6 min (80 atoms, 32 k-points) on 16 vCPUs (AMD EPYC), summing to 64 min.", "r²SCAN relaxation (40 atoms, 3×3×3 k-mesh, spin-polarised, 5 steps): 75 s on 16 vCPUs (AMD EPYC).", "r²SCAN single point with band energies, 3 runs (40 atoms, 4×4×4 k-mesh, spin-polarised): from 1.8 min (bands at 15 k-points) to 3.5 min (bands at 82 k-points) on 16 vCPUs (AMD EPYC), summing to 7.2 min.", "Together these used 19 vCPU-hours."]}}